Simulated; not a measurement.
{"formula": "Fe2Co5AlB2", "space_group": "P4/mbm", "property": "magnetocrystalline anisotropy and orbital moments", "method": {"name": "r²SCAN with spin–orbit coupling, in the projected form, by second variation, summed by tetrahedra, without the spins' canting", "program": "dft", "known_error": "On 20 ferromagnetic metals in our tests, given their measured structures and orders, it had the measured easy direction for 16 and the anisotropy constant within a factor of two for 10, but another order can reverse its sign. r²SCAN has no unique form for spins that can tilt. On 60 random magnets with small cells, in the DFT code but with smearing, older PAW data and coarser k-meshes, the spin–orbit part in its multicollinear form, which we trust less, differed from the projected form's by a median of 21%, and had the other sign for 6."}, "notes": ["The anisotropy field is 2K/M, the magnetic hardness is √(K/μ₀M²), and the bound on the energy product is for a coercivity as large as that field.", "The anisotropy is for 0 K, and includes the dipolar energy. We haven't tested the orbital moments against measurements.", "An element's sites are numbered as they come in the structure.", "The remaining notes are on the crystal's structure and ground state.", "r²SCAN puts the magnetic metals Cr, Fe and Co too low in energy beside many of their compounds, so one that has been made can seem unstable, most of all where that element is among its competing phases.", "r²SCAN can give a metal moments that are too large, or that the real one lacks, and can choose the wrong order."], "values": {"anisotropy_constant_MJ_per_m3": 0.42, "anisotropy_energy_meV_per_magnetic_atom": 0.038, "easy_axis": "c", "direction_is_clear_of_the_k_point_error": true, "anisotropy_field_T": 0.87, "magnetic_hardness_parameter": 0.6, "bound_on_the_energy_product_kJ_per_m3": 298, "spin_magnetisation_T": 1.22, "orbital_moments_μB": {"spins along c": {"Fe": 0.049, "Co1": 0.026, "Co2": 0.03}, "spins along a": {"Fe": 0.052, "Co1": 0.032, "Co2": 0.032}}}, "structure": {"cell": {"a": 8.448, "c": 2.802}, "sites": [["Fe", "4g", 0.1767, 0.6767, 0], ["Co", "2c", 0, 0.5, 0.5], ["Co", "8j", 0.0706, 0.2176, 0.5], ["Al", "2a", 0, 0, 0], ["B", "4g", 0.3759, 0.8759, 0]], "relaxed_in": "r²SCAN", "starting_structure": "a calculated one from the Alexandria database"}, "ground_state": {"method": "r²SCAN", "program": "dft", "energy_above_hull_meV_per_atom": 83, "magnetic_order": "ferromagnetic"}, "notes_on_the_results": {"notes": ["Spin–orbit coupling is added to the collinear state by second variation. In r²SCAN the spin moments within atomic spheres are Fe 3.19, Co1 1.05, Co2 1.00, Al −0.06, B −0.09 μB. The magnetic atoms are taken to be those of Fe, Co1 and Co2.", "The easy axis is c. Spins at right angles to it, along a, cost 0.0376 meV per magnetic atom more, so K = 0.42 MJ/m³, to within about 0.01 from the k-points and how they are summed.", "In meV per magnetic atom, the energy along a less that along c is made of +0.0288 from spin–orbit coupling in second variation with smearing, −0.0012 from removing the smearing and +0.0101 from the dipolar fields between the atoms (without a sample's shape). Half the change in each element's spin–orbit energy is Fe −0.0001, Co +0.0295, Al −0.0001, B −0.0001. That splits what two elements cause together equally between them, and would add up to the first part if second order were exact.", "Orbital moments are means over a site's atoms, projected on orthogonalised (Löwdin) atomic orbitals, in second variation, and positive where parallel to the atom's spin.", "The dipolar part is summed over the spin density of the run without spin–orbit coupling. It leaves out each atom's field on itself, taking an atom to be all the points that lie nearest to it. With touching spheres as the atoms, it would be +0.0098 meV per magnetic atom, in place of +0.0101.", "In its projected form, r²SCAN sees the spin density only along the direction that is being tested, so a tilt of the spins away from that direction has no exchange field. Symmetry lets the spins cant when they lie along some of these directions. The projected form leaves out the energy of that canting, which can exceed the whole anisotropy, and reverse its sign.", "The finest k-mesh has 2,600 points. The directions' energies are summed on it by tetrahedra, which have no smearing but converge more slowly with the k-mesh. The density, the spin and orbital moments and the elements' shares have a Gaussian smearing of 0.1 eV. The PAW data and the cutoff, of 561 eV, are the defaults of the DFT code."]}, "run_times": {"this_property": ["r²SCAN single point (20 atoms, 325 k-points, spin-polarised): 63 s on 8 vCPUs (Intel Xeon).", "NumPy and SciPy, dipolar sum over the spin density: 17 s on 8 vCPUs (Intel Xeon).", "r²SCAN single point with force-theorem magnetic anisotropy, continued from the converged state (20 atoms, 325 k-points, 2,600-point k-mesh for the non-self-consistent bands, spin-polarised): 16 min on 8 vCPUs (Intel Xeon).", "Together these used 2.2 vCPU-hours."]}}